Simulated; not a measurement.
{"material": "amorphous Ge₄₄Zr₃₁Nb₁₈Si₇ oxide", "nominal_atomic_percent": {"Ge": 14.24, "Nb": 5.83, "O": 67.64, "Si": 2.27, "Zr": 10.03}, "how_its_cells_were_made": "The learned potential PET-MAD-S 1.6 cooled 6 melts of about 100 atoms (starting temperature 3500 to 4200 K) at 76 to 92 K/ps, with its pressure corrected to DFT's, to 45% of their starting temperature, and then to 300 K in a few ps. VASP, in r²SCAN+rVV10 without spin, then relaxed each glass's atoms and volume at 0 K. Springs kept the hot anions from pairing. So fast a quench leaves more disorder than a real glass has, and the composition may really crystallise or unmix.", "cell": "Number 1 of 6. One cell's values scatter about the glass's.", "atoms_in_the_cell": {"Ge": 14, "Nb": 6, "O": 67, "Si": 2, "Zr": 10}, "structure": {"method": "A learned potential's quench, last relaxed in r²SCAN+rVV10 by our DFT code.", "cubic_cell_side_angstrom": 11.166, "positions_angstrom": {"Ge": [[9.05, 4.1, 2.01], [1.35, 3.84, 8.31], [8.48, 9.6, 2.26], [3.46, 9.65, 1.26], [4.98, 4.56, 6.53], [9.63, 0.74, 7.07], [0.23, 2.73, 11.0], [7.68, 3.25, 6.38], [8.38, 1.3, 2.17], [6.32, 8.34, 4.0], [0.03, 5.88, 3.6], [6.06, 7.06, 10.12], [7.02, 9.51, 8.3], [3.8, 5.14, 9.42]], "Nb": [[9.42, 0.16, 10.47], [1.1, 7.1, 0.51], [4.66, 10.51, 6.4], [0.18, 6.31, 6.75], [4.71, 6.53, 1.98], [0.47, 1.67, 2.7]], "O": [[5.78, 6.23, 0.54], [8.66, 1.84, 6.09], [2.74, 2.45, 3.56], [5.7, 8.71, 9.19], [0.21, 0.77, 6.77], [1.54, 2.53, 1.16], [0.37, 7.2, 2.3], [10.44, 3.09, 1.55], [9.99, 0.76, 2.65], [8.31, 1.26, 0.38], [7.19, 8.42, 2.47], [4.08, 10.83, 8.14], [4.25, 6.86, 9.62], [7.55, 7.77, 10.77], [1.01, 5.25, 0.37], [2.15, 5.32, 8.85], [10.63, 7.38, 10.93], [2.57, 8.17, 4.11], [9.51, 6.8, 6.35], [1.94, 3.2, 6.8], [5.7, 6.18, 6.58], [7.52, 11.05, 2.71], [3.95, 8.61, 6.95], [6.64, 5.74, 9.14], [9.61, 5.36, 3.07], [2.58, 10.96, 5.75], [3.75, 9.93, 10.76], [1.51, 4.96, 3.13], [3.65, 5.0, 5.43], [1.36, 2.7, 9.6], [11.13, 7.37, 4.66], [1.33, 11.15, 3.25], [5.01, 9.21, 4.8], [11.09, 4.76, 7.77], [7.59, 8.22, 5.17], [9.74, 9.24, 3.46], [7.97, 8.12, 7.88], [1.54, 9.89, 7.9], [8.16, 4.71, 0.68], [9.17, 10.28, 6.68], [4.24, 4.78, 2.52], [4.84, 0.73, 5.18], [4.49, 4.13, 8.16], [6.47, 10.48, 6.99], [10.99, 7.87, 8.06], [1.8, 9.03, 1.46], [1.94, 6.83, 6.47], [0.27, 2.56, 4.22], [5.93, 3.16, 6.04], [7.82, 3.83, 8.05], [9.43, 1.08, 8.78], [1.77, 8.26, 9.86], [9.22, 9.8, 0.68], [0.25, 4.99, 5.23], [8.02, 2.87, 2.82], [4.56, 8.46, 1.88], [2.99, 6.52, 1.13], [10.1, 3.55, 10.16], [5.34, 6.85, 3.87], [10.64, 9.79, 9.66], [8.06, 10.14, 9.53], [10.99, 0.97, 11.11], [3.76, 4.23, 10.88], [0.36, 9.64, 5.46], [8.11, 4.79, 5.7], [3.87, 11.08, 2.16], [9.13, 6.14, 8.99]], "Si": [[0.64, 8.97, 8.91], [1.15, 10.64, 6.45]], "Zr": [[8.45, 4.53, 9.87], [3.72, 7.29, 5.46], [1.93, 3.81, 4.91], [7.73, 6.07, 7.24], [3.32, 0.61, 3.87], [2.67, 4.34, 1.38], [9.15, 8.09, 9.77], [3.61, 9.05, 9.03], [9.5, 8.69, 5.49], [0.89, 8.95, 3.44]]}}, "density": {"method": "The volume that VASP's r²SCAN+rVV10 gave after the learned potential's quench.", "known_error": "It was 4% from the measured density (root mean square) in 45 oxide glasses and dense films.", "g_per_cm3": 4.31}, "thermal_conductivity": {"method": "Calculated by the harmonic theory of Allen and Feldman, in r²SCAN+rVV10 without spin, by our plane-wave PAW DFT code. That relaxed the cell's atoms again at its volume, to 0.003 eV/Å, and found its force constants by perturbation theory, at 500 eV and Γ. They were interpolated to 4×4×4 wavevectors, with the long-ranged forces of the Born charges. A mode's diffusivity sums its couplings to the others by the heat flux, and we gave that sum's delta function a Gaussian's standard deviation of 1.2 meV, which is four spacings of the lower half of the modes. The modes have Bose–Einstein statistics, and the structure is frozen at every temperature. Anharmonicity, the long free paths of sound waves, any electrons' heat and a film's interfaces are left out.", "known_error": "It usually reads low, and it failed its check on films. For about 55 bulk oxide glasses at room temperature, it gave a median 0.8 of the measured value, and 0.65 to 1.1 for eight in ten. About a quarter of those were measured as diffusivities, which we multiplied by our own heat capacities. For 19 oxide and nitride films the median was 0.8 too, but that range was 0.5 to 1.6, and it predicted the changes between one laboratory's films no better than assuming none. In–Zn and In–Ga–Zn oxides read 0.45 to 0.75, and no oxide of Hf or Zr could be checked. Other temperatures are nearly unchecked, and the cold values can be much lower still, as Si₃N₄'s was at 100 K.", "at_300_k_w_per_m_k": 0.658, "along_x_y_and_z_at_300_k_w_per_m_k": [0.702, 0.574, 0.698], "by_temperature_w_per_m_k": {"100 K": 0.345, "150 K": 0.467, "200 K": 0.552, "250 K": 0.613, "300 K": 0.658, "400 K": 0.717, "500 K": 0.752, "600 K": 0.773}}, "dielectric_response": {"method": "Perturbation theory in r²SCAN+rVV10 by our DFT code, on a shifted 2×2×2 mesh, with the ions' part from the harmonic modes at Γ. One soft mode can dominate that part in a cell.", "known_error": "These weren't themselves checked against measurements. In 356 oxide cells both constants were a median 2% above those of a method in VASP, whose static constant erred by about 25% against measured oxides. That one was 1.6 to 1.8 times too high for five of nine films with much La or Zr, and only 0.4 to 0.6 of the four highest measured constants, those of Nb₂O₅, SrTa₂O₆, LaLuO₃ and a bismuth borate.", "electronic_dielectric_constant": 3.53, "static_dielectric_constant": 11.2, "mean_born_charges_e": {"Ge": 3.62, "Nb": 5.45, "O": -2.07, "Si": 3.38, "Zr": 4.87}}, "run_times": ["r²SCAN+rVV10 relaxation, perturbation theory with a field and Allen–Feldman sums in our DFT code (99 atoms): 561 s on 16 vCPUs (AMD EPYC)."]}